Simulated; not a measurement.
{"material": "amorphous SiO₂/largely crystalline HfO₂ with an oxide layer of Te, at 10.9×10¹⁴ cations/cm²", "family": "thinner and thicker dipole layers between amorphous silica and largely crystalline hafnia", "design": {"dopant": "Te", "codopant": null, "share": 50, "cations": 12}, "added_cations_1e14_per_cm2": {"Te": 10.88}, "method": "Learned potentials made this structure. NEP89 quenched the two films, and PET-MAD relaxed them, and then, with every mass set to 25 u, melted the middle of the stack at 5000 K, held it at 3200 K for 4.5 ps, cooled it to 1400 K in 9 ps and then to 100 K, and relaxed it. r²SCAN at 500 eV (PAW, Γ point, dipole correction) then relaxed it for up to 12 steps, towards 0.12 eV/Å. Atoms tagged 0 stayed where the potentials put them, and those tagged 2 moved as one body. The undoped stacks' and crystalline oxides' values were calculated beforehand in the DFT code, with the same PAW files. A threshold shift is the vacuum step of a blank, which is the same stack with a layer of HfO₂, less this stack's. The blank's layer has as many cations as this one. What HSE06 adds to the blank is taken from a blank with eight. No cell was tested for whether bonds still join the silica to the hafnia.", "check_against_measurements": "At this dose the method failed its check. With La, Al and Y, mean shifts from the blank were 0.37 V off, where predicting no shift gives 0.29, though the three came out in the measured order. From the stack with no layer, which wasn't the check's zero, they were 0.20 V off. The measured values were interpolated or scaled from other doses, and the other elements and quantities are unchecked at this one. No measured shift was compared for Te.", "limits": "There is no silicon channel, gate metal or fixed charge, and the layer was put at the interface by hand. The potentials have no explicit long-range electrostatics. PET-MAD's energies favour large dipoles more than r²SCAN's do, so it probably exaggerates differences between layers. The slab's free faces can set its gap. The melt's height is fixed by an assumed volume for each oxide, which the added thickness mostly repeats.", "note": "This is one small glass. Its step scatters from glass to glass by 0.6 to 1.2 V, depending on the layer, so only the mean of many is a prediction. A state's shares are as the DFT code divides it among the atoms, and another division would give other shares.", "zero_of_the_shifts": "The blank only adds HfO₂ to HfO₂, which should shift nothing, yet its vacuum step lies 0.41 ± 0.05 V from that of the stack with no layer, for an unknown cause. So the zero of these shifts is unsure by about that much, and those from the blank were mostly more negative than the measured ones.", "threshold_shift_of_all_cells_V": {"mean": -0.941, "standard_error": 0.08, "cells": 128, "mean_from_the_stack_with_no_layer": -0.531}, "r2SCAN": {"vacuum_step_hafnia_less_silica_eV": -2.499, "slab_gap_eV": 2.352, "highest_filled_state_shares": {"Si": 0.02, "O": 0.75, "Hf": 0.02, "Te": 0.22}, "lowest_empty_state_shares": {"Si": 0.0, "O": 0.45, "Hf": 0.09, "Te": 0.46}, "threshold_shift_V": 0.995, "largest_force_left_eV_per_angstrom": 0.083, "dopants": {"Te": {"effective_coordination_number": 3.4, "oxygen_bond_angstrom": 1.939, "share_of_its_oxygens_on_Si": 0.25, "share_of_its_oxygens_on_Hf": 0.53}}, "Si_O_Si_bridges": 44, "oxygens_on_one_Si": 9, "O_O_bonds": 0}, "structure_from_the_learned_potentials": {"cell_angstrom": [10.5, 10.5, 32.0], "elements": "Si O Si O O O O O O Si O O Si O O O Si O O O Si O O O Si O O O O O Si O Si Si Si Si Si Si O O O O O Si Si O O O Si O O Si O Si Si O O Si O Si O O O O Si O O O O O Si O O Hf O O O O O O O O Hf Hf O Hf O O Hf O O O O O O O O O Hf Hf Hf Hf Hf Hf Hf O Hf O O O O O Hf Hf Hf Hf O O O Hf O O O Hf O O O Hf O O O O O Hf Hf O O O O Hf O Hf O O Te O Te O Te Te Te O O O O Te O O O Te O O O Te O O Te O O O O O O O O Te O Te Te O", "tags": "001010011000010001111111000001010000111000110110110101100110010001101110211221221112112121212112221212111221111211212211222211222212122112121221111111111111111111111111111111111111", "positions_angstrom": [[4.132, 8.754, 6.013], [2.688, 8.373, 5.311], [8.907, 0.44, 12.491], [7.721, 10.191, 6.374], [8.868, 9.445, 11.688], [3.812, 10.216, 6.62], [1.936, 1.716, 6.131], [4.113, 2.514, 10.255], [4.696, 1.197, 12.511], [5.612, 3.394, 6.724], [0.353, 2.418, 8.221], [10.269, 0.332, 6.727], [8.254, 7.881, 8.548], [9.265, 3.024, 10.346], [8.756, 3.938, 7.983], [3.432, 5.638, 8.431], [9.342, 2.672, 8.814], [2.299, 0.612, 10.746], [1.561, 6.379, 10.222], [6.426, 2.756, 11.09], [5.142, 6.072, 11.518], [5.305, 4.983, 10.338], [7.223, 0.522, 12.295], [3.39, 8.082, 9.717], [0.407, 1.832, 6.682], [3.043, 1.366, 8.4], [9.001, 9.326, 8.531], [4.945, 4.82, 6.301], [0.233, 7.231, 5.632], [1.369, 6.62, 13.024], [9.237, 6.753, 6.071], [5.522, 7.561, 10.928], [8.638, 3.799, 6.356], [2.546, 6.866, 9.056], [3.883, 5.871, 6.876], [1.753, 7.31, 6.158], [1.01, 7.179, 11.528], [6.238, 1.779, 12.392], [4.676, 10.279, 9.997], [9.83, 2.774, 5.855], [2.514, 5.866, 5.981], [5.71, 3.415, 8.329], [1.202, 4.615, 14.774], [1.369, 10.338, 11.801], [7.04, 8.724, 6.155], [2.384, 2.064, 15.337], [0.416, 3.856, 12.221], [8.46, 1.379, 8.336], [5.412, 3.42, 9.957], [8.906, 2.16, 12.784], [4.424, 7.41, 6.901], [8.626, 7.909, 11.471], [5.634, 8.903, 5.35], [7.572, 5.758, 13.09], [9.402, 3.423, 11.904], [9.16, 6.843, 7.694], [8.917, 5.226, 5.643], [3.578, 1.035, 9.881], [7.942, 7.498, 10.05], [3.354, 1.25, 6.832], [6.888, 8.104, 7.676], [9.944, 6.997, 11.43], [7.098, 3.296, 6.059], [4.581, 2.198, 6.32], [8.854, 0.055, 7.486], [4.897, 7.676, 19.154], [6.428, 2.601, 13.854], [1.863, 7.658, 7.778], [7.798, 7.302, 12.712], [4.043, 9.065, 12.238], [4.466, 8.786, 10.67], [8.114, 7.74, 5.408], [9.154, 1.563, 26.635], [9.427, 3.619, 22.518], [0.124, 5.478, 22.677], [6.345, 1.561, 26.685], [9.155, 5.066, 26.632], [8.0, 8.529, 23.079], [1.415, 3.312, 24.873], [3.91, 8.562, 26.636], [5.371, 8.8, 21.982], [1.823, 1.217, 19.146], [3.663, 0.194, 19.029], [10.449, 10.31, 26.262], [10.363, 1.404, 22.607], [3.813, 3.377, 22.572], [3.905, 1.568, 26.631], [8.057, 5.077, 23.072], [7.782, 1.563, 25.162], [2.753, 3.078, 20.903], [3.946, 6.811, 24.676], [3.058, 0.117, 20.998], [9.161, 8.564, 26.636], [7.79, 0.056, 21.304], [6.782, 6.786, 21.137], [3.902, 5.066, 26.636], [6.344, 5.061, 26.686], [3.94, 3.319, 24.676], [3.0, 6.803, 19.238], [5.199, 6.812, 26.262], [6.859, 8.811, 20.494], [2.534, 5.064, 25.16], [1.445, 1.439, 21.258], [8.992, 6.787, 22.369], [1.688, 6.833, 22.504], [6.665, 3.313, 24.872], [10.452, 6.812, 26.257], [0.002, 3.005, 20.685], [9.017, 8.36, 20.8], [7.817, 2.404, 22.386], [10.287, 0.518, 16.555], [9.191, 3.311, 24.678], [2.95, 3.462, 18.906], [1.546, 1.321, 16.949], [7.782, 5.063, 25.162], [4.034, 10.1, 22.597], [9.194, 10.311, 24.678], [1.096, 5.063, 26.683], [5.684, 10.457, 19.854], [9.517, 9.891, 22.519], [1.095, 1.562, 26.689], [6.351, 8.564, 26.687], [6.668, 10.312, 24.87], [5.194, 3.313, 26.26], [6.49, 0.053, 15.2], [4.28, 2.043, 18.564], [6.67, 6.814, 24.875], [5.202, 10.311, 26.26], [1.418, 10.313, 24.874], [3.945, 10.309, 24.679], [5.241, 1.496, 22.247], [9.195, 6.814, 24.676], [1.066, 7.268, 20.57], [2.537, 8.564, 25.162], [2.531, 1.563, 25.162], [2.697, 1.575, 23.034], [2.705, 5.011, 23.074], [1.421, 6.814, 24.868], [2.944, 7.216, 17.185], [10.445, 3.311, 26.262], [8.342, 5.748, 17.423], [7.787, 8.563, 25.163], [1.102, 8.561, 26.685], [2.715, 8.596, 23.067], [6.12, 1.957, 15.636], [10.499, 0.629, 11.906], [4.271, 8.379, 16.545], [2.095, 0.036, 13.295], [3.948, 10.278, 13.671], [5.244, 6.471, 22.276], [10.238, 4.362, 19.32], [6.0, 5.546, 12.796], [7.345, 8.076, 18.638], [3.764, 8.29, 14.744], [8.427, 4.676, 12.286], [6.328, 6.502, 18.312], [7.886, 5.748, 14.692], [7.982, 1.704, 16.275], [3.551, 6.702, 21.275], [6.676, 1.61, 20.983], [1.468, 5.14, 19.436], [1.389, 3.218, 17.672], [1.319, 8.769, 11.461], [1.334, 2.956, 13.82], [5.693, 6.928, 16.544], [5.26, 4.554, 21.873], [0.355, 8.746, 19.598], [3.632, 6.136, 12.076], [9.209, 10.452, 14.094], [9.12, 5.149, 20.671], [0.338, 10.165, 20.868], [2.948, 3.789, 13.11], [3.978, 5.124, 18.743], [3.026, 10.445, 17.11], [2.296, 8.881, 19.196], [8.406, 4.524, 16.026], [6.648, 3.858, 16.288], [2.798, 5.642, 13.805], [8.55, 10.359, 15.834], [0.082, 8.179, 22.849]]}, "structure_after_r2SCAN": {"cell_angstrom": [10.5, 10.5, 32.0], "elements": "Si O Si O O O O O O Si O O Si O O O Si O O O Si O O O Si O O O O O Si O Si Si Si Si Si Si O O O O O Si Si O O O Si O O Si O Si Si O O Si O Si O O O O Si O O O O O Si O O Hf O O O O O O O O Hf Hf O Hf O O Hf O O O O O O O O O Hf Hf Hf Hf Hf Hf Hf O Hf O O O O O Hf Hf Hf Hf O O O Hf O O O Hf O O O Hf O O O O O Hf Hf O O O O Hf O Hf O O Te O Te O Te Te Te O O O O Te O O O Te O O O Te O O Te O O O O O O O O Te O Te Te O", "tags": "001010011000010001111111000001010000111000110110110101100110010001101110211221221112112121212112221212111221111211212211222211222212122112121221111111111111111111111111111111111111", "positions_angstrom": [[4.132, 8.754, 6.013], [2.688, 8.373, 5.311], [8.94, 0.442, 12.486], [7.721, 10.191, 6.374], [8.903, 9.474, 11.638], [3.812, 10.216, 6.62], [1.936, 1.716, 6.131], [4.13, 2.518, 10.259], [4.724, 1.172, 12.51], [5.612, 3.394, 6.724], [0.353, 2.418, 8.221], [10.269, 0.332, 6.727], [8.254, 7.881, 8.548], [9.284, 3.029, 10.352], [8.756, 3.938, 7.983], [3.432, 5.638, 8.431], [9.342, 2.672, 8.814], [2.337, 0.613, 10.758], [1.551, 6.399, 10.227], [6.451, 2.712, 11.073], [5.189, 6.071, 11.475], [5.41, 4.972, 10.324], [7.248, 0.503, 12.331], [3.395, 8.082, 9.711], [0.407, 1.832, 6.682], [3.043, 1.366, 8.4], [9.001, 9.326, 8.531], [4.945, 4.82, 6.301], [0.233, 7.231, 5.632], [1.474, 6.639, 13.031], [9.237, 6.753, 6.071], [5.548, 7.562, 10.888], [8.638, 3.799, 6.356], [2.546, 6.866, 9.056], [3.883, 5.871, 6.876], [1.753, 7.31, 6.158], [1.038, 7.19, 11.552], [6.268, 1.762, 12.389], [4.695, 10.281, 9.99], [9.83, 2.774, 5.855], [2.514, 5.866, 5.981], [5.71, 3.415, 8.329], [1.319, 4.614, 14.767], [1.4, 10.344, 11.805], [7.04, 8.724, 6.155], [2.466, 2.022, 15.315], [0.387, 3.886, 12.286], [8.46, 1.379, 8.336], [5.441, 3.405, 9.949], [8.913, 2.162, 12.784], [4.424, 7.41, 6.901], [8.658, 7.932, 11.468], [5.634, 8.903, 5.35], [7.583, 5.806, 13.072], [9.387, 3.436, 11.91], [9.16, 6.843, 7.694], [8.917, 5.226, 5.643], [3.599, 1.04, 9.871], [7.996, 7.475, 10.056], [3.354, 1.25, 6.832], [6.888, 8.104, 7.676], [9.967, 7.007, 11.536], [7.098, 3.296, 6.059], [4.581, 2.198, 6.32], [8.854, 0.055, 7.486], [5.029, 7.588, 19.234], [6.43, 2.607, 13.84], [1.863, 7.658, 7.778], [7.788, 7.354, 12.695], [4.075, 9.034, 12.225], [4.483, 8.78, 10.645], [8.114, 7.74, 5.408], [9.268, 1.416, 26.722], [9.521, 3.472, 22.599], [0.242, 5.33, 22.761], [6.459, 1.413, 26.772], [9.269, 4.918, 26.72], [8.111, 8.38, 23.164], [1.529, 3.164, 24.96], [4.024, 8.414, 26.723], [5.464, 8.671, 22.077], [1.928, 1.133, 19.221], [3.745, 0.1, 19.091], [10.563, 10.162, 26.349], [10.46, 1.25, 22.681], [3.918, 3.219, 22.652], [4.019, 1.42, 26.718], [8.168, 4.936, 23.156], [7.896, 1.415, 25.249], [2.828, 2.949, 21.014], [4.06, 6.664, 24.763], [3.143, -0.035, 21.076], [9.275, 8.416, 26.723], [7.875, -0.08, 21.4], [6.861, 6.643, 21.192], [4.016, 4.918, 26.724], [6.458, 4.914, 26.773], [4.054, 3.171, 24.763], [3.162, 6.705, 19.284], [5.313, 6.665, 26.349], [6.931, 8.681, 20.585], [2.648, 4.916, 25.247], [1.541, 1.299, 21.317], [9.117, 6.641, 22.447], [1.812, 6.684, 22.576], [6.779, 3.165, 24.96], [10.566, 6.665, 26.344], [0.082, 2.865, 20.748], [9.12, 8.215, 20.896], [7.91, 2.294, 22.412], [10.404, 0.541, 16.507], [9.305, 3.164, 24.766], [3.05, 3.355, 19.008], [1.684, 1.273, 16.925], [7.896, 4.915, 25.249], [4.12, 9.962, 22.675], [9.308, 10.163, 24.765], [1.21, 4.915, 26.77], [5.787, 10.342, 19.939], [9.621, 9.738, 22.588], [1.209, 1.414, 26.776], [6.465, 8.416, 26.774], [6.782, 10.164, 24.957], [5.309, 3.165, 26.347], [6.609, 0.088, 15.225], [4.403, 1.946, 18.731], [6.784, 6.666, 24.962], [5.316, 10.163, 26.347], [1.532, 10.165, 24.961], [4.059, 10.162, 24.766], [5.35, 1.364, 22.304], [9.309, 6.666, 24.763], [1.19, 7.15, 20.653], [2.652, 8.416, 25.249], [2.645, 1.415, 25.25], [2.802, 1.42, 23.122], [2.834, 4.868, 23.161], [1.535, 6.667, 24.955], [3.112, 7.144, 17.254], [10.559, 3.164, 26.349], [8.431, 5.759, 17.384], [7.901, 8.415, 25.25], [1.216, 8.413, 26.772], [2.824, 8.448, 23.154], [6.218, 1.971, 15.63], [10.54, 0.649, 11.924], [4.403, 8.302, 16.546], [2.15, 0.023, 13.291], [3.993, 10.261, 13.631], [5.356, 6.289, 22.334], [10.35, 4.237, 19.412], [6.006, 5.595, 12.804], [7.479, 7.994, 18.721], [3.868, 8.197, 14.783], [8.402, 4.685, 12.28], [6.491, 6.432, 18.328], [7.952, 5.804, 14.668], [8.104, 1.766, 16.213], [3.677, 6.558, 21.349], [6.774, 1.467, 21.033], [1.559, 5.006, 19.576], [1.545, 3.136, 17.723], [1.34, 8.779, 11.469], [1.355, 2.97, 13.81], [5.833, 6.87, 16.593], [5.358, 4.39, 21.921], [0.453, 8.596, 19.668], [3.661, 6.065, 11.984], [9.265, 10.422, 14.077], [9.24, 5.028, 20.749], [0.424, 10.022, 20.922], [2.942, 3.757, 13.03], [4.075, 5.011, 18.814], [3.146, 10.383, 17.173], [2.35, 8.774, 19.239], [8.489, 4.567, 15.961], [6.752, 3.895, 16.228], [2.892, 5.602, 13.733], [8.65, 10.41, 15.824], [0.198, 8.032, 22.926]]}, "run_times": ["melt and quench of 2 cells with the learned potential PET-MAD, 64 runs (180 atoms): 2,871 to 10,060 s each on 4 vCPUs (AMD EPYC, Intel Xeon).", "r²SCAN relaxation, 128 runs (180 atoms): 181 to 1,734 s each on 16 vCPUs (AMD EPYC, Intel Xeon).", "HSE06 single point, 4 runs (180 atoms): 1,315 to 2,470 s each on 16 vCPUs (Intel Xeon)."]}